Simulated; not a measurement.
{"formula": "BaTiO3", "space_group": "Amm2", "property": "point defect", "of": {"defect": "Ti vacancy"}, "method": {"name": "r²SCAN supercell at one k-point, searched from several starting structures in PBEsol, corrected for its size, and set against HSE06's band edges, with the energies of the states that are stable or nearly so from a larger supercell of 130 atoms", "program": "VASP 6.6.1, with our DFT code for the band edges and the permittivity, and pydefect 0.10.1 for the correction", "known_error": "This sort of defect wasn't checked systematically, but donors' levels deeper than 0.1 eV were 0.4 eV from measured ones on average, and anion vacancies' 0.6 eV; formation energies were 0.5 eV off for Schottky and Frenkel pairs, nearly all in halides, and a like calculation of neutral oxygen vacancies was 0.8 eV off; those tests had no larger supercell."}, "notes": ["Charges from +4 to −4 were calculated, in a supercell of 60 atoms whose images lie 9.8 Å apart. There, at one mean-value k-point, away from Γ, VASP relaxed 73 defect structures with PBEsol, and then, with r²SCAN, the best at each charge that the defect held. A relaxation stops, often at its first step in the second functional, once it is predicted to gain under 4 meV more in the first or 8 meV in the second, and that gain is counted. One that runs out of steps may have up to 50 meV left. The size correction (after Kumagai and Oba) uses a static permittivity taken as 22 to over 200 by axis. In our DFT code's perturbation theory with r²SCAN a polar vibration is imaginary, at 74i cm⁻¹, so the crystal has no static permittivity of its own, and that vibration is taken as real and very soft.", "At a charge of −2 or above, the vacancy's holes can bond the anions around it in many ways. So further starting structures brought those anions together, or moved one towards the empty site. The most promising new structures, if any, were also relaxed in r²SCAN, and count where it finds them clearly lower. A still lower one isn't ruled out.", "The remaining notes are on the crystal's structure and ground state.", "The gap in r²SCAN is typically 20 to 30% too narrow, by our tests."], "caution": "Some of these results are doubtful; see the notes after them.", "structure": {"cell": {"a": 3.963, "b": 5.716, "c": 5.749}, "sites": [["Ba", "2a", 0, 0, 0], ["Ti", "2b", 0.5, 0, 0.4844], ["O", "2a", 0, 0, 0.5181], ["O", "4e", 0.5, 0.243, 0.2713]], "relaxed_in": "r²SCAN", "starting_structure": "a measured one from the Crystallography Open Database"}, "values": {"host_band_gap_eV": 3.75, "stable_charges": null, "transition_levels": [{"charges": "+2/+1", "above_valence_band_eV": null, "below_conduction_band_eV": null}, {"charges": "+1/0", "above_valence_band_eV": null, "below_conduction_band_eV": null}, {"charges": "0/-4", "above_valence_band_eV": null, "below_conduction_band_eV": null}], "formation_energy_with_fermi_level_at_valence_band_top_eV": {"+4": 2.2, "+2": null, "+1": 3.4, "0": null, "-1": 5.84, "-2": 7.76, "-4": 9.05}, "formation_energy_with_fermi_level_in_mid_gap_eV": 1.56, "growth_for_these_energies": {"favours_the_defect": "most", "chemical_potentials_from_elements_at_0_K_eV": {"Ti": -8.88}, "in_equilibrium_with": ["O₂ gas at 1000 K and 1 bar", "solid Ba₂TiO₄ from the Materials Project"]}, "opposite_growth": {"chemical_potentials_from_elements_at_0_K_eV": {"Ti": -0.27}, "in_equilibrium_with": ["solid Ba₂TiO₄ from the Materials Project", "solid Ti₂O from the Materials Project"], "adds_to_formation_energy_eV": 8.61}, "unpaired_electrons": {"+2": 0, "+1": 1, "0": 0, "-4": 0}}, "ground_state": {"method": "r²SCAN", "program": "our DFT code", "energy_above_hull_meV_per_atom": 0, "magnetic_order": "none"}, "notes_on_the_results": {"notes": ["By its imaginary polar vibration the perfect crystal would distort at 0 K, and these numbers are for the undistorted form.", "Aligned by the mean electrostatic potential, HSE06's valence-band top lies 0.71 eV below r²SCAN's, and its conduction-band bottom 0.42 eV above r²SCAN's, whose gap is 2.62 eV with the supercell's settings. Unless it is said below, a deep level stays put while those edges move, so its depth changes by that edge's shift.", "With r²SCAN, VASP also relaxed the states that are stable or nearly so in a larger supercell, of 130 atoms whose images lie 12.6 Å apart, and corrected them likewise. That changed their energies by +0.50 eV at +4, +0.40 eV at +3, +0.34 eV at +2, +0.08 eV at +1, +0.01 eV at 0, +0.06 eV at −1, +0.02 eV at −2 and +0.18 eV at −4. The results include those changes, while the structures, the relaxation that follows a capture and any other state's energy are the first cell's. Counting from the valence-band top, the first cell alone gave (+4/+3) at 0.34 eV; (+3/+1) at 0.63 eV; (+1/−4) at 1.11 eV. Not all of that is settled. A still larger cell might move (+4/+3), (+3/+1) and the formation energy by up to as much again, either way.", "At a charge of −4, its 6 nearest O (at first 1.85 to 2.21 Å away) move about 0.25 Å outwards. At a charge of +1, with one unpaired electron and 89% of the atoms' spin on three O, one O atom nearby moves 1.6 Å, into the empty site, and then has 2 O at 1.36 Å. At a charge of +3, with one unpaired electron and 51% of the atoms' spin on two O, one O atom nearby moves 1.4 Å towards the site, and then has 1 O at 1.31 Å, while one other O atom moves 1.2 Å towards the site, and 4 atoms have between them formed 2 O–O bonds of 1.32 Å. At a charge of +4, with two unpaired electrons and 71% of the atoms' spin on three O, one O atom nearby moves 1.6 Å, and then has 1 O at 1.39 Å, while 2 other O atoms move 1.5 to 1.6 Å, and 6 atoms have between them formed 3 O–O bonds of 1.38 Å.", "The following capture's numbers are only for information, and aren't settled, since the energy of one of its two charges isn't. At a charge of +1 the defect can capture an electron from the conduction-band bottom, which frees 2.51 eV. The atoms then move, by 2.1 amu^½ Å in mass-weighted distance, and give 1.13 eV to phonons, so the emission peaks at 1.38 eV. Of that relaxation, 0.38 eV is the correction for the cell's size, mostly for the ions' polarisation beyond it. The motion and its forces are only those within the cell. By the forces that set off that motion, the phonons' mean energy is 91 meV, and so the Huang–Rhys factor is 12. That makes the band 0.75 eV wide at half its height in the cold, and 0.78 eV at 300 K. The two states' parabolas cross 0.42 eV up, which is the classical barrier to capture without light. Any error in HSE06's gap passes into these energies. This capture is at the level (+1/0), 1.24 eV above the valence-band top and 2.51 eV below the conduction-band bottom. That isn't among the levels above, since the state at a charge of 0 misses being stable by 0.11 eV where it comes nearest. In that state, one O atom nearby moves 1.6 Å, into the empty site, and then has 2 O at 1.46 to 1.48 Å.", "At a charge of +3, but for the move of the valence-band top to HSE06's, holes are bound hardly more deeply than in the perfect crystal, if at all, and may lie on the host. So that charge isn't counted. The closed shell at a charge of +2 came out unstable beside a stable open one, from whose structure it wasn't started. So a lower form or spin of it may have been missed, and its energy and levels aren't settled. The closed shell at a charge of 0 came out unstable beside a stable open one, from whose structure it wasn't started. So a lower form or spin of it may have been missed, and its energy and levels aren't settled. Whether a charge more positive than +2 is stable isn't known, since that turns on an energy that this method can't give.", "These numbers aren't settled, and are only for information. The charges that came out stable are +4, +3, +1 and −4. With the Fermi level at the valence-band top, the formation energy came out at 2.44 eV at a charge of +3, 3.13 eV at +2 and 4.63 eV at 0. Counted from the valence-band top, the runs put the level (+4/+3) at 0.24 eV, the level (+3/+1) at 0.48 eV and the level (+1/−4) at 1.13 eV.", "With the Fermi level at the valence-band top, the formation energy is 8.31 eV at a charge of −3. By these runs that charge is never stable.", "O₂ is taken as no richer than at 1000 K and 1 bar, and all else is at 0 K. With the Fermi level less than 1.48 eV below the conduction-band bottom its energy is below zero, so it would form until it had pushed the Fermi level back.", "Its structure at a charge of +2 isn't described here, and may differ by bonds that are broken or made. Each charge's spin was chosen at a k-point that splits degenerate levels, and in PBEsol unless another came close there, so a higher one may be the true one. Only the nearest neighbours are listed, so longer bonds may be left out. In such a compound of Ti, HSE06's gap may be too wide as well as too narrow, and the levels' depths err with it. The edges' error also passes into the formation energies of charged states, and of those with a shallow or localised carrier."]}, "run_times": {"this_property": ["Our DFT code, r²SCAN single point, 2 runs (5 atoms): 5 s (128 k-points) and 9 s (600 k-points) on 4 vCPUs (AMD EPYC).", "Our DFT code, HSE06 single point with band energies (5 atoms, 128 k-points, bands at 1 k-point): 14 s on 16 vCPUs (AMD EPYC).", "Our DFT code, r²SCAN single point with band energies (5 atoms, 250 k-points, bands at 4 k-points): 5 s on 4 vCPUs (AMD EPYC).", "Our DFT code, r²SCAN DFPT Γ-point phonons, permittivity and Born charges with their ground state (5 atoms, 128 k-points, further k-points of its own for the field's response): 18 s on 4 vCPUs (AMD EPYC).", "pydefect, finite-size charge corrections, 81 runs: 2 to 5 s each on 4 vCPUs, summing to 3.6 min.", "Its runs, timed or not, include those on the perfect crystal, and any on an element, but not those behind its hull of competing phases."]}}